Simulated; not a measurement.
{"formula": "Tl3Y3NpS8", "space_group": "R-3m", "property": "altermagnetism and spin splitting", "method": {"name": "r²SCAN+rVV10", "program": "dft", "known_error": "Its classing of a given order agreed with a second analysis for all 137 antiferromagnets in our tests, so it is as sure as the calculated order and structure."}, "notes": ["These values belong to the calculated collinear order, which may well not be the real one, and another order would have others.", "The values leave out spin–orbit coupling.", "The remaining notes are on the crystal's structure and ground state.", "A partly filled 5f shell has several states in r²SCAN, and a calculation can end in one that is up to 0.1 eV per atom above the lowest, with another gap and another ranking of the magnetic orders.", "The moments on neptunium are the spins alone, without the orbital moment, which opposes the spin and is usually as large or larger. The real moments on neptunium, and their order, may be quite different, or they may vanish.", "r²SCAN puts the filled 5f levels of neptunium too high and the empty ones too low, so the real gap may be much wider than r²SCAN's.", "r²SCAN+rVV10 can choose the wrong magnetic order, or give one to a crystal that really has none."], "values": {"is_altermagnet": false, "largest_spin_moment_within_a_sphere_μB": 2.93}, "structure": {"cell": {"a": 7.977, "c": 22.415}, "sites": [["Tl", "9d", 0.5, 0, 0.5], ["Y", "9e", 0.5, 0, 0], ["Np", "3a", 0, 0, 0], ["S", "6c", 0, 0, 0.2671], ["S", "18h", 0.1641, 0.8359, 0.0656]], "relaxed_in": "r²SCAN+rVV10", "starting_structure": "a calculated one from the Alexandria database"}, "ground_state": {"method": "r²SCAN+rVV10", "program": "dft", "energy_above_hull_meV_per_atom": 19, "magnetic_order": "antiferromagnetic"}, "notes_on_the_results": {"notes": ["In the calculated order, spins are opposed in 2/3 of the Np–Np pairs at 7.98 Å and in 1/3 at 8.78 Å. The real crystal's pattern can be another.", "It isn't an altermagnet, since a translation takes one spin's atoms to the other's, which makes the two spins' bands the same at every k-point. None of the orders that were searched is one."]}}